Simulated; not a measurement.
{"formula": "KCrHfS4", "space_group": "P2/m", "property": "magnetic ground state among collinear orders", "method": {"name": "r²SCAN", "program": "dft", "known_error": "On insulators without a U in our tests, it told rightly whether a magnet has a net moment or is an antiferromagnet in 124 of 135, missed measured ordered moments by 0.4 μB on average, and gave an order to 9 of 22 that really have none. Its competing phases and elements may have used any of our builds. Put on one zero, their energies agreed within 0.13 meV per atom in nine of ten, but about one magnetic run in fifty ended in another state."}, "notes": ["The moments are spins alone, and a site's is that within a sphere whose radius is about 0.4 of its atom's shortest bond.", "A label such as S2 counts that element's sites, in the structure's order.", "The values with spin–orbit coupling rest on a further run, with no atom moved and the spins started along c. All the others leave it out."], "caution": "Some of these results are doubtful; see the notes after them.", "values": {"magnetic_order": "antiferromagnetic", "kind_of_order_is_decided_in_this_method": true, "net_moment_μB_per_formula_unit": 0.0, "site_moments_μB": {"Cr": [2.78, -2.78], "S2": [0.04, -0.04]}, "with_spin_orbit": {"sizes_of_spin_moments_μB": {"Cr": 2.78}}, "without_it_on_the_same_k_points": {"sizes_of_spin_moments_μB": {"Cr": 2.78}}, "list_of_orders": [{"order": "the ground state's order (spins opposed in none of the Cr–Cr pairs at 3.64 Å, all at 6.14 Å and all at 7.65 Å)", "energy_meV_per_magnetic_atom": -8.8}, {"order": "spins opposed in none of the Cr–Cr pairs at 3.64 Å, all at 6.14 Å and none at 7.65 Å", "energy_meV_per_magnetic_atom": -8.8}, {"order": "spins opposed in none of the Cr–Cr pairs at 3.64 Å, none at 6.14 Å and all at 7.65 Å", "energy_meV_per_magnetic_atom": 0.0}, {"order": "parallel spins", "energy_meV_per_magnetic_atom": 0}, {"order": "spins opposed in all of the Cr–Cr pairs at 3.64 Å, none at 6.14 Å and all at 7.65 Å", "energy_meV_per_magnetic_atom": 14.2}]}, "structure": {"cell": {"a": 6.136, "b": 3.641, "c": 7.65, "beta": 91.79}, "sites": [["K", "1a", 0, 0, 0], ["Cr", "1c", 0, 0, 0.5], ["Hf", "1h", 0.5, 0.5, 0.5], ["S", "2m", 0.3336, 0, 0.6853], ["S", "2n", 0.1456, 0.5, 0.3227]], "relaxed_in": "r²SCAN", "starting_structure": "a calculated one, made by putting other elements into a structure from the Materials Project or the Crystallography Open Database and relaxing it with the learned potential PET-OMat"}, "ground_state": {"method": "r²SCAN", "program": "dft", "energy_above_hull_meV_per_atom": 0}, "notes_on_the_results": {"notes": ["By their coarse meshes of k-points, the list's energies can be several meV off.", "Spins are parallel out to 3.64 Å, and opposed in all of the Cr–Cr pairs at 6.14 Å and in all at 7.14 Å. The spins form alternating (1 0 −1) layers, 4.9 Å apart.", "This is the lowest state found from 11 collinear starts. The list's distances and energies, per Cr, are from rougher runs with fewer k-points, on the structure relaxed from parallel spins. With the full k-points, and relaxed only where that promised a gain, this state lies 8.8 meV per Cr below parallel spins. Relaxing this order promised next to no gain, so its structure is the one to which the parallel start relaxed. The list leaves out further states, from +4.6 up.", "Without a U, the gap in r²SCAN of a compound with moments on an open d shell can be several times too narrow."]}}